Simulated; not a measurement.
{"material": "amorphous Si₄₉Al₂₁Ge₁₅Zn₁₅ oxide", "family": "silicate glasses and oxynitrides", "design": {"base": "Si", "second": "Zn", "second_percent": 15, "third": "Al", "third_percent": 21, "fourth": "Ge", "fourth_percent": 15, "nitrogen": 0}, "nominal_atomic_percent": {"Al": 7.65, "Ge": 5.46, "O": 63.57, "Si": 17.85, "Zn": 5.46}, "method": "The learned potential PET-MAD-S 1.6 cooled 6 melts of about 101 atoms (starting temperature 3600 to 4200 K) at 79 to 93 K/ps, with its pressure corrected to DFT's, to 45% of their starting temperature, and then to 300 K in a few ps. r²SCAN+rVV10 then relaxed each glass's atoms and volume at 0 K. Springs kept the hot anions from pairing. So fast a quench leaves more disorder than a real glass has, and the composition may really crystallise or unmix. VASP then calculated the cells in r²SCAN+rVV10 at one k-point, without spin. A cell counts as relaxed if no force is over 0.15 eV/Å. A learned potential proposes how the ions follow a strain or a field, and directions in which it slides are pinned. That can leave one cell's modulus a fifth too high. The moduli are Voigt's averages, an upper bound. Neighbours are counted within 1.32 times the cation's usual distance to its three nearest anions, and their means are over the cations. The mean bond length averages each kind of bond's median. The formation energy is from the elements' crystals and molecules, whose runs had their own cutoff and k-meshes, with no correction. The electrons' responses are plain r²SCAN's. The spectrum is of independent electrons on a finer mesh, with the empty bands raised by HSE06's shift. Tauc's line is fitted where α is 30,000 to 200,000 per cm, and no gap is given where it ends well below the cells' lowest transitions. The index is at 633 nm, from ε∞ in a finite field, with that spectrum's dispersion.", "check_against_measurements": {"summary": "Against measurements on dense films and bulk glasses of oxides and oxynitrides, this method's mean error, and its root-mean-square error in a change, were: density 1% low and 5% (45 cases); Young's modulus 18% low and 21% (29 cases); index 1% high and 3% (34 cases); dielectric constant κ 3% low and 37% (76 cases); Tauc gap 13% low and 23% (31 cases, and 1 with no value). Over amorphous materials of all sorts, they were 1% high and 2% for 50 bond lengths, and 1% high and 13% for 53 coordination numbers. No formation energy or thermal conductivity was compared.", "properties": {"density": {"bar": "met", "least_change_taken_as_resolved": "12%"}, "Young's modulus": {"bar": "missed, with an error in a change of 21% (23% among films), against a bar of 11% and 64% for predicting no change", "least_change_taken_as_resolved": "26%"}, "refractive index": {"bar": "missed, with an error in a change of 4.1% among films, against a bar of 3.5% and 19% for predicting no change", "least_change_taken_as_resolved": "7%"}, "dielectric constant κ": {"bar": "missed, with an error in a change of 37% (45% among films), against a bar of 15% and 90% for predicting no change", "least_change_taken_as_resolved": "45%"}, "Tauc gap": {"bar": "missed, with an error in a change of 23%, against a bar of 9% and 39% for predicting no change", "least_change_taken_as_resolved": "26%"}, "mean bond length": {"bar": "missed, with an error in a change of 2.7% among films, against a bar of 2% and 22% for predicting no change", "least_change_taken_as_resolved": "4%"}, "mean coordination number": {"bar": "missed, with an error in a change of 13% (15% among films), against a bar of 10% and 69% for predicting no change", "least_change_taken_as_resolved": "17%"}}}, "density_g_per_cm3": {"mean": 2.801, "standard_error": 0.053, "cells": 6}, "youngs_modulus_gpa": {"mean": 59.266, "standard_error": 5.162, "cells": 6}, "refractive_index": {"mean": 1.528, "standard_error": 0.006, "cells": 4}, "static_dielectric_constant": {"mean": 4.972, "standard_error": 0.107, "cells": 4}, "tauc_gap_ev": {"mean": 5.12, "standard_error": 0.091, "cells": 4}, "mean_coordination": {"mean": 4.036, "standard_error": 0.022, "cells": 6}, "mean_bond_length_angstrom": {"mean": 1.727, "standard_error": 0.003, "cells": 6}, "formation_energy_ev_per_atom": {"mean": -2.625, "standard_error": 0.015, "cells": 6}, "reuss_lower_bound_on_youngs_modulus_gpa": 50.81, "neighbours": {"Al": {"O": {"number": 4.174, "median_distance_angstrom": 1.761}}, "Ge": {"O": {"number": 4.03, "median_distance_angstrom": 1.748}}, "O": {"Al": {"number": 0.5, "median_distance_angstrom": 1.761}, "Ge": {"number": 0.346, "median_distance_angstrom": 1.748}, "Si": {"number": 1.122, "median_distance_angstrom": 1.624}, "Zn": {"number": 0.344, "median_distance_angstrom": 1.991}}, "Si": {"O": {"number": 3.991, "median_distance_angstrom": 1.624}}, "Zn": {"O": {"number": 4.0, "median_distance_angstrom": 1.991}}}, "spectrum": {"note": "Near and below the gap it includes the defect states that so fast a quench leaves.", "photon_energy_ev": [4.1, 4.6, 5.1, 5.6, 6.1, 6.6, 7.1, 7.6, 8.1], "epsilon_2": [0.004, 0.003, 0.011, 0.027, 0.132, 0.256, 0.385, 0.59, 0.708]}, "notes_on_the_results": {"remarks": ["HSE06's highest filled and lowest empty levels at Γ, which may be a defect's, lie 5.41, 4.94, 3.86, 4.46 eV apart in the cells. It puts the six levels on each side of the gap 1.31 eV further apart, on average, than r²SCAN does.", "Tauc's line is fitted to the cells' mean r²SCAN spectrum of independent electrons, raised by that much, where α is 30,000 to 200,000 cm⁻¹. α first reaches 10,000 cm⁻¹ at 5.80 eV and 100,000 cm⁻¹ at 7.25 eV.", "The cells' own indices are 1.534, 1.512, 1.524, 1.542, and those cells' mean density is 2.727 g/cm³."]}, "run_times": ["melt and quench on the learned potential PET-MAD-S 1.6 (with VASP's single points, to correct its pressure), 6 runs (99 to 102 atoms): 9,595 to 10,923 s each on 4 vCPUs (AMD EPYC).", "r²SCAN+rVV10 relaxation in VASP, 6 runs (99 to 102 atoms): 775 to 3,211 s each on 16 vCPUs (AMD EPYC, Intel Xeon).", "r²SCAN response to a field in VASP, 4 runs (101 to 102 atoms): 1,065 to 3,938 s each on 16 vCPUs (AMD EPYC, Intel Xeon).", "r²SCAN response to a field in VASP (again, by damped steps, as the Born charges had missed their sum rule), 3 runs (101 to 102 atoms): 1,326 to 2,166 s each on 16 vCPUs (Intel Xeon).", "r²SCAN+rVV10 force constants in VASP, 4 runs (101 to 102 atoms): 1,009 to 2,301 s each on 16 vCPUs (AMD EPYC, Intel Xeon).", "r²SCAN+rVV10 elastic constants in VASP, 6 runs (99 to 102 atoms): 1,771 to 5,900 s each on 16 vCPUs (AMD EPYC, Intel Xeon).", "HSE06 levels in VASP, 4 runs (101 to 102 atoms): 168 to 560 s each on 16 vCPUs (AMD EPYC, Intel Xeon).", "r²SCAN optical spectrum in VASP, 4 runs (101 to 102 atoms): 540 to 1,412 s each on 16 vCPUs (AMD EPYC, Intel Xeon)."]}